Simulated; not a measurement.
{"formula": "AgCdBr4", "space_group": "P2/m", "property": "electric field gradients and quadrupole couplings", "method": {"name": "r²SCAN+rVV10", "program": "dft", "known_error": "In our tests on 74 crystals, none a known magnet or with a U, 83 quadrupole couplings lay typically 10% from the measured ones, but small ones can be far off, and in four salts with nearly degenerate d orbitals Fe's Mössbauer splittings were mostly 1.6 to 3 times too large."}, "notes": ["The gradients are for atoms at rest. Vzz is the tensor's principal value of largest size. A coupling is the size of eQVzz/h, for the isotope's tabulated quadrupole moment Q (Stone, IAEA, INDC(NDS)-0833, 2021). A site's number counts its element's sites in the structure's order.", "The gradients are those of the magnetic state, whose order, uneven filling of the orbitals or slight distortion can give a site a gradient or an asymmetry that the structure's symmetry forbids. Where it makes a site's atoms differ, the largest is given. An NQR line leaves out the hyperfine field of that order, which would split it.", "The remaining notes are on the crystal's structure and ground state.", "r²SCAN+rVV10 can choose the wrong magnetic order, or give one to a crystal that really has none."], "caution": "The crystal's structure or ground state is in some doubt; see the notes after the results.", "values": {"sites": {"Ag": {"Vzz_1e21_V_per_m2": -7.87, "asymmetry": 0.23}, "Cd": {"Vzz_1e21_V_per_m2": 9.15, "asymmetry": 0.05}, "Br1": {"Vzz_1e21_V_per_m2": -13.1, "asymmetry": 0.12, "Vzz_axis": "towards a neighbouring Ag", "isotope": "79Br", "quadrupole_coupling_size_MHz": 98.0, "highest_NQR_line_MHz": 49.1}, "Br2": {"Vzz_1e21_V_per_m2": -19.6, "asymmetry": 0.01, "Vzz_axis": "towards a neighbouring Cd", "isotope": "79Br", "quadrupole_coupling_size_MHz": 147, "highest_NQR_line_MHz": 73.3}}}, "structure": {"cell": {"a": 6.164, "b": 3.87, "c": 7.083, "beta": 96.18}, "sites": [["Ag", "1a", 0, 0, 0], ["Cd", "1f", 0, 0.5, 0.5], ["Br", "2m", 0.2653, 0, 0.6646], ["Br", "2n", 0.2429, 0.5, 0.1658]], "relaxed_in": "r²SCAN+rVV10", "starting_structure": "a calculated one from the Alexandria database"}, "ground_state": {"method": "r²SCAN+rVV10", "program": "dft", "energy_above_hull_meV_per_atom": 31, "magnetic_order": "antiferromagnetic", "kind_of_order_is_decided_in_this_method": false}, "notes_on_the_results": {"notes": ["By Löwdin's projections, Br1's p orbital along the axis of Vzz holds 1.93 electrons, and the two across it 1.83 each on average; Br2's p orbital along the axis of Vzz holds 1.92 electrons, and the two across it 1.73 each on average. These counts move charge from anions to cations, so they compare only between sites with like neighbours, and to about 0.03 electron. In our tests an imbalance of under 0.2 electron followed the gradient poorly.", "The remaining notes are on the crystal's structure and ground state.", "The magnetic order is undecided, since the lowest states are too close to rank with confidence.", "The gap depends on the order: in r²SCAN+rVV10 and on the same k-points, another state, with a net moment of 1.0 μB per formula unit, has a gap that is 0.10 eV narrower.", "In r²SCAN+rVV10, a gap as narrow as this crystal's is often half the real one, or less."]}, "run_times": {"this_property": ["r²SCAN+rVV10 single point with electric field gradients (12 atoms, 120 k-points, spin-polarised): 25 s on 16 vCPUs (Intel Xeon).", "r²SCAN+rVV10 single point (12 atoms, 120 k-points, spin-polarised): 29 s on 16 vCPUs (Intel Xeon).", "Together these used 14 vCPU-minutes."]}}